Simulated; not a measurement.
{"formula": "Cu6Au", "space_group": "R-3m", "property": "Bader charges", "method": {"name": "r²SCAN, with Bader's analysis of the density", "program": "our DFT code", "known_error": "In our tests on over 100 crystals, our DFT code's and VASP's mean charges of an element differed by 0.01 e in the median, and by about 0.3 e at most, in perchlorates, where our DFT code's match a calculation with all the electrons."}, "notes": ["Sites are numbered by element in the order of the structure's list, and are given only where an element's atoms differ by 0.05 e or more.", "A Bader charge is not an oxidation state: in a salt it's usually smaller, and in an alloy it also counts how the atoms share the space.", "Our own script averages the atoms' charges, and gives any maximum of the density on a bond between two like atoms of a non-metal or metalloid to those atoms.", "Electrons between the atoms, as in an electride, count as an atom's unless the density has a maximum there.", "The values leave out spin–orbit coupling."], "structure": {"cell": {"a": 4.111, "c": 17.85}, "sites": [["Cu", "6c", 0, 0, 0.1448], ["Cu", "6c", 0, 0, 0.2794], ["Cu", "6c", 0, 0, 0.4302], ["Au", "3a", 0, 0, 0]], "relaxed_in": "r²SCAN", "starting_structure": "a calculated one from the Alexandria database"}, "values": {"mean_charges_e": {"Cu": 0.1, "Au": -0.59}, "charges_of_unlike_sites_e": {"Cu1": 0.06, "Cu2": 0.15, "Cu3": 0.09}, "mean_basin_volumes_Å3": {"Cu": 11.5, "Au": 18.1}}, "ground_state": {"method": "r²SCAN", "program": "our DFT code", "energy_above_hull_meV_per_atom": 49, "magnetic_order": "none"}, "run_times": {"this_property": ["Our DFT code, r²SCAN single point with Bader charges (7 atoms, 1,323 k-points): 26 s on 4 vCPUs (AMD EPYC)."]}}